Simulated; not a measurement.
{"step": "SiClOH* → SiOH* + Cl*", "face": "CsCl-type RuSi(110)", "about": "Part of a network of reactions for the thermal atomic layer deposition of RuSi on itself. The slab was cut from the crystal at rev-vdW-DF2's lattice (a = 2.931 Å), and is 6.3 Å thick, with its lowest 50% of atoms held and Ru and Si outermost. In rev-vdW-DF2 it had the lowest surface energy of 8 endings of 5 low-index faces that aren't polar, each in its smallest cell, at chemical potentials midway between those of the film's equilibria with its two neighbouring solids. In rev-vdW-DF2's tests of this slab with Cl, CO and an adatom, a finer k-mesh than the energies' moved an energy of adsorption by up to 0.03 eV (1.5%), a wider cell (where the site was the same) by 0.02 eV (1.1%), and more held layers by 0.04 eV (2.2%), where the percentages are of those energies' mean size. The film is taken to be this form of the crystal, though it may grow in another, or be amorphous.", "method": "Plane-wave PAW DFT in our DFT code. rev-vdW-DF2 made the structures and vibrations, from starts that learned potentials proposed, and r²SCAN+rVV10, optB88-vdW and RPBE are single points on those structures. optB88-vdW is close kin to rev-vdW-DF2, so their agreement shows little, and RPBE has no dispersion, so it binds large fragments too weakly. A star marks what is adsorbed. Each fragment is alone in its cell on a clean face, where a film that grows is crowded and rough. Energies are electronic, with no zero-point energy unless they say so. The slab is Ru32Si32, with its lowest 32 atoms held, in a cell of 0.97 nm² by 22.5 Å, with a dipole correction. Its k-mesh is 2×2 shifted for structures and 3×3 for energies, which are extrapolated from a Gaussian smearing of 0.2 eV. Each energy had a search for lower electronic states. rev-vdW-DF2's also tested for a magnet, and the other methods have spin only where it found one. Wavenumbers are with the slab held still, so by the reduced mass the stretch of a bond to one of its atoms is too low, by up to about half where that atom is much the lighter. Reactants and products are each at their lowest found, and apart, from runs that aren't among those timed here. Atoms count as bonded within 1.22 times the sum of their covalent radii plus 0.1 Å, and hollows of different stacking aren't told apart.", "search": "The learned potential PET-MAD began 18 scans and 40 guesses with the bonds half made, and refined the lowest, which it also tried at 24 other places. Another learned potential climbed from 32 copies of the lowest tops. DFT tried 2 of the lowest paths, and a lower one may exist. Moves between sites and conformers are taken to be faster than the step. One calculator jumped between all these structures, which is the likely cause of any warning on its trajectory's energy.", "known_errors": ["Against 15 barriers of small molecules on Ru, Rh, Ir and NiAl, derived from measurements (three are those of functionals that match molecular beams, one of them RPBE), the mean absolute error was 0.41 eV (46% of the mean size) in rev-vdW-DF2, 0.50 (55%) in r²SCAN+rVV10, 0.35 (39%) in optB88-vdW and 0.16 (18%) in RPBE. On average rev-vdW-DF2 put the 7 from the gas 0.56 eV (77%) too low, the 5 splittings on the surface 0.29 eV (31%) too low and the 3 recombinations 0.28 eV (22%) too high. In rev-vdW-DF2, 29 differences between them of over 0.2 eV (0.87 on average) were 58% off, and 86% had the right sign. So rev-vdW-DF2 missed our pass mark (0.2 eV and 25%, with differences under 50% off and 85% right in sign). RPBE met it. Trends between faces are barely tested. No measured case had a halogen, a precursor or a large ligand, or was on Mo or a silicide.", "A random 162 steps were searched again on PET-MAD alone, about three times as hard and from another seed. In rev-vdW-DF2 its top was over 0.1 eV lower (about 14% of a typical barrier) in 24, and that much higher in 11. Only 10 of the lower ones were converged saddles that lead to the products, and those were at most 0.5 eV lower.", "As a test of the program alone, VASP made r²SCAN+rVV10 single points on the same structures for 1099 steps of smaller fragments without spin. Its barriers differed from our DFT code's by a mean 0.004 eV (0.6% of their mean size), and by at most 0.03."], "outcome": "The top is a saddle that was converged on DFT's forces, with a negative curvature along its mode. DFT relaxations from its two sides gave the structures before and after it. Those could stop at 0.05 eV/Å, so either may be a shelf and no true minimum.", "top_above_the_reactants_eV": {"rev-vdW-DF2": 0.56, "r²SCAN+rVV10": 0.6, "optB88-vdW": 0.6, "RPBE": 0.68, "range": "0.12 eV, 20% of their mean size (0.04 eV without RPBE)"}, "reaction_energy_eV": {"rev-vdW-DF2": 0.42, "r²SCAN+rVV10": 0.43, "optB88-vdW": 0.51, "RPBE": 0.57, "range": "0.15 eV, 31% of their mean size (0.09 eV without RPBE)", "signs": "agree"}, "rates": {"about": "By transition-state theory, at kT/h over the highest in free energy of the top and the two sides, with no tunnelling, diffusion or count of equivalent paths. Where two fragments meet, a constant is per site, and is to be multiplied by both coverages. The adsorbate's atoms vibrate harmonically on a rigid slab, with imaginary modes and those under 50 cm⁻¹ raised to that, which understates the entropy of what is loosely bound.", "°C": [200, 300, 400], "forward": {"rev-vdW-DF2_zero_point_change_to_the_top_eV": -0.02, "rev-vdW-DF2_prefactor_over_the_top_at_300_°C_per_s": "2.6e+12", "log10_rate_constant_per_s": {"rev-vdW-DF2": [6.6, 7.7, 8.4], "r²SCAN+rVV10": [6.3, 7.4, 8.1], "optB88-vdW": [6.3, 7.4, 8.2], "RPBE": [5.4, 6.6, 7.5], "range": [1.2, 1.1, 0.9], "range_without_RPBE": [0.3, 0.3, 0.3]}}, "backward": {"rev-vdW-DF2_zero_point_change_to_the_top_eV": -0.01, "rev-vdW-DF2_prefactor_over_the_top_at_300_°C_per_s": "1.4e+12", "log10_rate_constant_per_s": {"rev-vdW-DF2": [10.7, 11.0, 11.2], "r²SCAN+rVV10": [10.4, 10.8, 11.0], "optB88-vdW": [11.3, 11.4, 11.6], "RPBE": [11.1, 11.3, 11.4], "range": [0.9, 0.6, 0.6], "range_without_RPBE": [0.9, 0.6, 0.6]}}}, "in_rev-vdW-DF2": {"apart": {"SiClOH*": "Si to 2 Ru and 2 Si", "Cl*": "Cl to 2 Ru", "SiOH*": "Si to 2 Ru and 2 Si"}, "along_the_path": {"before": {"eV_against_the_top_on_the_structures_mesh": -0.56, "parting_Si3–Cl4_Å": 2.11, "bonded": "Si to 2 Ru and 2 Si"}, "top": {"eV_against_the_top_on_the_structures_mesh": 0.0, "parting_Si3–Cl4_Å": 2.53, "bonded": "Si to 2 Ru and 1 Si; Cl to 1 Ru"}, "after": {"eV_against_the_top_on_the_structures_mesh": -0.16, "parting_Si3–Cl4_Å": 3.92, "bonded": "Si to 2 Ru and 2 Si; Cl to 1 Ru"}}, "at_the_top": {"bonds_to_the_slab_Å": {"Si3–Ru(s)": [2.34, 2.42], "Si3–Si(s)": [2.62], "Cl4–Ru(s)": [2.78]}, "own_bonds_Å": {"O1–H2": 0.97, "O1–Si3": 1.64, "Si3–Cl4": 2.53}, "bader_charge_e": 0.05, "bader_charges_e": {"O1": -1.37, "H2": 0.59, "Si3": 1.43, "Cl4": -0.59}, "work_function_eV": {"clean": 5.14, "with_it": 4.92}, "d_band_centre_of_the_bonded_atoms_when_clean_eV": -1.33, "largest_move_of_a_slab_atom_Å": 0.25, "wavenumbers_cm-1": "94i 76 100 108 167 198 212 238 287 744 899 3698", "structure_Å": "O1 0.00 0.00 3.34; H2 -0.68 -0.14 4.02; Si3 -0.46 0.15 1.78; Cl4 -2.75 1.06 2.35; Si(s) -1.68 1.33 -0.22; Ru(s) 0.79 1.19 -0.01; Ru(s) -0.81 -1.21 -0.09; Ru(s) -4.14 1.23 -0.06"}}, "run_times": ["a search for a fragment's poses with the learned potential PET-MAD (68 atoms): 517 s on 16 vCPUs (AMD EPYC).", "a search for a step's saddles with the learned potential PET-MAD (68 atoms): 780 s on 16 vCPUs (AMD EPYC).", "rev-vdW-DF2 search for a saddle and its ends in our DFT code, with the learned potential PET-MAD choosing the steps (68 atoms): 434 s on 16 vCPUs (AMD EPYC).", "rev-vdW-DF2 relaxation of a slab in our DFT code (64 atoms): 22 s on 16 vCPUs (AMD EPYC).", "rev-vdW-DF2 single point on a slab in our DFT code, with a search for lower electronic states, 3 runs (64 to 68 atoms): 13 to 193 s each on 16 vCPUs (AMD EPYC).", "r²SCAN+rVV10 single point on a slab in our DFT code, with a search for lower electronic states, 2 runs (64 to 68 atoms): 57 to 92 s each on 16 vCPUs (AMD EPYC).", "optB88-vdW single point on a slab in our DFT code, with a search for lower electronic states, 2 runs (64 to 68 atoms): 25 to 54 s each on 16 vCPUs (AMD EPYC).", "RPBE single point on a slab in our DFT code, with a search for lower electronic states, 2 runs (64 to 68 atoms): 15 to 26 s each on 16 vCPUs (AMD EPYC).", "searches for saddles and their ends with a learned potential, and not DFT (68 atoms): 24 s on one shared H100.", "rev-vdW-DF2 force constants of an adsorbate by finite differences in our DFT code (68 atoms): 326 s on 16 vCPUs (AMD EPYC)."]}